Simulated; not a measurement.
{"formula": "PdAu2F8", "space_group": "P2_1/c", "property": "orbital make-up of the electronic states", "method": {"name": "r²SCAN, with Löwdin's projections of the states", "program": "our DFT code", "known_error": "In our tests on 61 crystals, our DFT code and VASP agreed within 0.05 eV on a centre and 1 point on a share nine times in ten, but another choice of orbitals often changes a share by 10 to 60% of itself, and typically moves a centre by 0.1 eV, or by 0.3 for an early metal's d and 0.7 for a metal's p."}, "notes": ["Our DFT code projects the states on free atoms' orbitals, made orthogonal by Löwdin's method, and our own script averages over energy, so counts and shares are approximate.", "A shell's centre is the mean energy of the middle 80% of its filled states, over all its element's atoms, and its marks are the means around their 10% and 90% points. Its count includes its share of the bonds, so a formally empty shell has one too.", "What a shell has below the lowest energy that is counted, as in the 2s bands of N, O and F, is left out, so its count can be short.", "Energies are from the valence-band top, and states are counted down to −12 eV. A shell may have gaps between its marks, so its centre is a mean and needn't be a level. Weight in a distant band can pull a mark far out, and the centre too.", "The shares of the highest filled and the lowest empty state are means over any states that are degenerate with them. Those within 0.3 eV can differ, since a flatter band nearby can outweigh that state.", "The rest of the states lies in shells that aren't named, such as most elements' outer s, or in no orbital, as between the atoms. Most metals' empty p shells aren't projected on, so their neighbours' counts and shares take in part of that weight.", "These states are calculated without spin–orbit coupling, which would split Au 5d.", "The remaining notes are on the crystal's structure and ground state.", "r²SCAN can choose the wrong magnetic order, or give one to a crystal that really has none."], "caution": "The crystal's structure or ground state is in some doubt; see the notes after the results.", "structure": {"cell": {"a": 5.184, "b": 10.939, "c": 7.657, "beta": 133.35}, "sites": [["Pd", "2a", 0, 0, 0], ["Au", "4e", 0.2526, 0.186, 0.5174], ["F", "4e", 0.0655, 0.6029, 0.2941], ["F", "4e", 0.0691, 0.1552, 0.8574], ["F", "4e", 0.4418, 0.0284, 0.6787], ["F", "4e", 0.4547, 0.7294, 0.1819]], "relaxed_in": "r²SCAN", "starting_structure": "a measured one from the Crystallography Open Database"}, "values": {"filled_shells": {"Pd 4d": {"electrons_per_atom": 8.2, "centre_eV": -1.54, "lower_mark_eV": -4.9, "upper_mark_eV": -0.3}, "Au 5d": {"electrons_per_atom": 8.7, "centre_eV": -3.15, "lower_mark_eV": -6.4, "upper_mark_eV": -0.8}, "F 2p": {"electrons_per_atom": 5.6, "centre_eV": -3.61, "lower_mark_eV": -6.2, "upper_mark_eV": -1.1}}, "shares_within_0.3_eV_of_the_valence_band_top_percent": {"Pd 4d": 43, "F 2p": 41, "Au 5d": 13, "the rest": 3}, "shares_within_0.3_eV_of_the_conduction_band_bottom_percent": {"Pd 4d": 39, "F 2p": 30, "Au 5d": 27, "the rest": 5}, "shares_of_the_highest_filled_state_percent": {"F 2p": 43, "Pd 4d": 40, "Au 5d": 14, "the rest": 3}, "shares_of_the_lowest_empty_state_percent": {"Pd 4d": 37, "Au 5d": 29, "F 2p": 29, "the rest": 5}}, "ground_state": {"method": "r²SCAN", "program": "our DFT code", "energy_above_hull_meV_per_atom": 0, "magnetic_order": "antiferromagnetic"}, "notes_on_the_results": {"notes": ["The remaining notes are on the crystal's structure and ground state.", "Without a U, the gap in r²SCAN of a compound with moments on an open d shell can be several times too narrow."]}, "run_times": {"this_property": ["Our DFT code, r²SCAN single point with density of states (22 atoms, 75 k-points, 550-point k-mesh for the density of states, spin-polarised): 2.4 min on 16 vCPUs (AMD EPYC)."]}}